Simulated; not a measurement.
{"formula": "Hf4Mn3Rh", "space_group": "P2/m", "property": "Bader charges", "method": {"name": "r²SCAN, with Bader's analysis of the density", "program": "our DFT code", "known_error": "In our tests on over 100 crystals, our DFT code's and VASP's mean charges of an element differed by 0.01 e in the median, and by about 0.3 e at most, in perchlorates, where our DFT code's match a calculation with all the electrons."}, "notes": ["Sites are numbered by element in the order of the structure's list, and are given only where an element's atoms differ by 0.05 e or more.", "A Bader charge is not an oxidation state: in a salt it's usually smaller, and in an alloy it also counts how the atoms share the space.", "Our own script averages the atoms' charges, and gives any maximum of the density on a bond between two like atoms of a non-metal or metalloid to those atoms.", "Electrons between the atoms, as in an electride, count as an atom's unless the density has a maximum there.", "The values leave out spin–orbit coupling.", "The remaining notes are on the crystal's structure and ground state.", "r²SCAN can give a metal moments that are too large, or that the real one lacks, and can choose the wrong order.", "r²SCAN's large moments on Mn made several metals' volumes over 5% too large in our tests."], "caution": "The crystal's structure or ground state is in some doubt; see the notes after the results.", "structure": {"cell": {"a": 4.747, "b": 3.152, "c": 9.435, "beta": 95.6}, "sites": [["Hf", "1a", 0, 0, 0], ["Hf", "1c", 0, 0, 0.5], ["Hf", "2m", 0.4602, 0, 0.2554], ["Mn", "1e", 0.5, 0.5, 0], ["Mn", "2n", 0.066, 0.5, 0.7596], ["Rh", "1h", 0.5, 0.5, 0.5]], "relaxed_in": "r²SCAN", "starting_structure": "a calculated one from the Alexandria database"}, "values": {"mean_charges_e": {"Hf": 1.03, "Mn": -0.76, "Rh": -1.85}, "charges_of_unlike_sites_e": {"Hf1": 0.8, "Hf2": 1.24, "Hf3": 1.04, "Mn1": -0.65, "Mn2": -0.81}, "mean_basin_volumes_Å3": {"Hf": 16.1, "Mn": 17.8, "Rh": 22.7}}, "ground_state": {"method": "r²SCAN", "program": "our DFT code", "energy_above_hull_meV_per_atom": 103, "magnetic_order": "antiferromagnetic", "kind_of_order_is_decided_in_this_method": false}, "notes_on_the_results": {"notes": ["The remaining notes are on the crystal's structure and ground state.", "The crystal's relaxation began in space group Pmmm with 8 atoms in the primitive cell, and didn't keep that symmetry.", "The magnetic order is undecided, since the runs disagree on how the lowest states rank.", "Against the structure on which the magnetic orders were first compared, the lowest one's relaxation strains the crystal by up to 6.7% and shifts atoms by up to 0.31 Å."]}, "run_times": {"this_property": ["Our DFT code, r²SCAN single point with Bader charges (16 atoms, 312 k-points, spin-polarised): 96 s on 16 vCPUs (AMD EPYC)."]}}